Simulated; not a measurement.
{"formula": "Tl2PbPu3O12", "space_group": "C2", "property": "magnetic ground state among collinear orders", "method": {"name": "r²SCAN", "program": "dft", "known_error": "On compounds of Ce, Yb and the actinides in our tests, it told rightly whether a magnet has a net moment or is an antiferromagnet in 29 of 41, and gave moments to 30 of 43 that have no magnetic order."}, "notes": ["The moments are spins alone, and a site's is that within a sphere whose radius is about 0.4 of its atom's shortest bond.", "A label such as Pu2 counts that element's sites, in the structure's order.", "The values with spin–orbit coupling rest on a further run, with no atom moved and the spins started along c. All the others leave it out. A small change in an actinide's spin doesn't show that the coupling matters little.", "A partly filled 5f shell has several states in r²SCAN, and a calculation can end in one that is up to 0.1 eV per atom above the lowest, with another gap and another ranking of the magnetic orders. An order of the 5f electrons can distort a crystal far more here than it really does: in our tests it strained a cubic one by 3.5%.", "The moments on plutonium are the spins alone, without the orbital moment, which opposes the spin and is usually as large or larger. The real moments on plutonium, and their order, may be quite different, or they may vanish.", "r²SCAN puts the filled 5f levels of plutonium too high and the empty ones too low, so the real gap may be much wider than r²SCAN's, as it was by 1.5 to 2 eV in our tests of three dioxides.", "The ground state's band edges weren't searched for again with spin–orbit coupling, so its gap with that may be too wide. The ground state's two gaps alone don't show whether spin–orbit coupling has inverted the bands.", "With spin–orbit coupling a gap in r²SCAN is usually too narrow, unless the bands are inverted, so it needn't be nearer the real one than the gap without."], "caution": "Some of these results are doubtful; see the notes after them.", "structure": {"cell": {"a": 11.775, "b": 8.044, "c": 7.236, "beta": 117.42}, "sites": [["Tl", "4c", 0.1, 0, 0.3788], ["Pb", "2a", 0, 0.4727, 0], ["Pu", "2b", 0, 0.507, 0.5], ["Pu", "4c", 0.2483, 0.7559, 0.9978], ["O", "4c", 0.0771, 0.3189, 0.7545], ["O", "4c", 0.0784, 0.6994, 0.7458], ["O", "4c", 0.1368, 0.5062, 0.4518], ["O", "4c", 0.1602, 0.2128, 0.1462], ["O", "4c", 0.1615, 0.8023, 0.1437], ["O", "4c", 0.2365, 0.0062, 0.8957]], "relaxed_in": "r²SCAN", "starting_structure": "a calculated one from the Alexandria database"}, "values": {"magnetic_order": "antiferromagnetic", "kind_of_order_is_decided_in_this_method": false, "net_moment_μB_per_formula_unit": 0.0, "site_moments_μB": {"Pu2": [1.04, -1.04], "Pu1": [1.67, -1.67], "O1": [0.04, -0.04], "O2": [0.08, -0.08], "O3": [0.09, -0.09], "O5": [0.05, -0.05], "O4": [0.05, -0.05]}, "with_spin_orbit": {"sizes_of_spin_moments_μB": {"Pu": {"from": 0.97, "to": 1.54}}}, "without_it_on_the_same_k_points": {"sizes_of_spin_moments_μB": {"Pu": {"from": 1.04, "to": 1.67}}}, "list_of_orders_from_another_structure_or_filling": [{"order": "spins opposed in none of the Pu–Pu pairs at 4.00 Å, all at 5.92 Å and none at 6.92 Å", "energy_meV_per_magnetic_atom": -0.1}, {"order": "parallel spins", "energy_meV_per_magnetic_atom": 0}, {"order": "spins opposed in 2/3 of the Pu–Pu pairs at 4.00 Å, 1/3 at 5.92 Å and 2/3 at 6.92 Å", "energy_meV_per_magnetic_atom": 5.0}, {"order": "spins opposed in 2/3 of the Pu–Pu pairs at 4.00 Å, 2/3 at 5.92 Å and 2/3 at 6.92 Å", "energy_meV_per_magnetic_atom": 5.1}, {"order": "the ground state's order (spins opposed in 2/3 of the Pu–Pu pairs at 4.00 Å, 1/3 at 5.92 Å and 1/3 at 6.92 Å)", "energy_meV_per_magnetic_atom": 22}]}, "ground_state": {"method": "r²SCAN", "program": "dft", "energy_above_hull_meV_per_atom": 109}, "notes_on_the_results": {"notes": ["The lowest orders lie so close that the rougher and the final runs rank them differently, so the kind of order isn't decided.", "By their coarse meshes of k-points, the list's energies can be several meV off.", "The runs in the list of orders had another structure, spin state or filling of the orbitals than the ground state, so their energies don't measure the coupling of its spins.", "The crystal's relaxation began in space group R-3m with 18 atoms in the primitive cell, and didn't keep that symmetry.", "Spins are parallel out to 3.98 Å, and opposed in all of the Pu1–Pu2 pairs at 4.02 Å and in all of the Pu2–Pu2 pairs at 4.02 Å. The spins form (010) layers 2.0 Å apart, two up and two down. The pairs that O bridges at over 140° are Pu–O–Pu at 4.02 Å (142°), all opposed.", "This is the lowest state found from seven collinear starts. The list's distances and energies, per Pu, are from rougher runs with fewer k-points, on the structure to which parallel spins first relaxed. With the two compared states relaxed and with the full k-points, this state lies 1.8 meV per Pu below parallel spins. The order that is lowest in the list has no final run to set against this one, so the pattern of the opposed spins is in doubt. The list leaves out further states, from +22 up.", "This order ends lower than in the list, after a relaxation that strains the crystal by up to 1.4% and shifts atoms by up to 0.26 Å.", "Parallel spins gain 54 meV per Pu by a distortion that changes the crystal's symmetry, to which an opposed order led, and the comparison allows for that. Much of that gain may come from another filling of the f orbitals, and not from the atoms' moves."]}}